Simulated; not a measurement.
{"formula": "MgS", "space_group": "R3m", "property": "large polarons", "method": {"name": "r²SCAN, by Fröhlich's model and Feynman's solution of it, from the band masses, the Born charges and the vibrations at Γ", "program": "dft", "known_error": "In our tests on six simple semiconductors and halides, the electrons' coupling lay within 20% of the value that follows from measurements in five (listed by Devreese, arXiv:cond-mat/0004497) and was half of it in CuCl (whose measured phonon we took from memory), and holes, edges of d or f bands and compounds of Pb, Bi or Po weren't tested."}, "notes": ["Masses are in electron masses, at the polar phonons' energy from each band edge, and α is the Fröhlich coupling. The model leaves out short-range forces, which can trap a carrier whatever its α.", "The remaining notes are on the crystal's structure and ground state.", "The gap in r²SCAN is typically 20 to 30% too narrow, by our tests."], "values": {"electron_frohlich_coupling": 0.906, "electron_polaron_binding_meV": 49, "electron_polaron_mass_m_e": 0.33, "hole_frohlich_coupling": 2.11, "hole_polaron_binding_meV": 117, "hole_polaron_mass_m_e": 2.5, "mean_longitudinal_polar_phonon_meV": 54}, "structure": {"cell": {"a": 4.022, "c": 48.572}, "sites": [["Mg", "3a", 0, 0, 0], ["Mg", "3a", 0, 0, 0.1332], ["Mg", "3a", 0, 0, 0.2663], ["Mg", "3a", 0, 0, 0.3999], ["Mg", "3a", 0, 0, 0.5331], ["S", "3a", 0, 0, 0.0505], ["S", "3a", 0, 0, 0.1837], ["S", "3a", 0, 0, 0.317], ["S", "3a", 0, 0, 0.4505], ["S", "3a", 0, 0, 0.5836]], "relaxed_in": "r²SCAN", "starting_structure": "a calculated one from the Alexandria database"}, "ground_state": {"method": "r²SCAN", "program": "dft", "energy_above_hull_meV_per_atom": 24, "magnetic_order": "none"}, "notes_on_the_results": {"notes": ["ε∞ is 3.76 and ε₀ is 6.31, and 1/ε∞ − 1/ε₀, as a mean over directions, is 0.108. The longitudinal polar modes that screen most lie at about 54 meV.", "Electrons, at Γ: the conductivity mass is 0.28, and α uses ⟨√m⟩² = 0.28. Summed over the polar modes, α is 0.91, and with a mean phonon of 54 meV the length √(ħ/2mω) is 16.0 Å. The polaron is bound by 49.1 meV, and its mass is 0.33.", "Holes, at Γ: the conductivity mass is 1.4, and α uses ⟨√m⟩² = 1.5. Summed over the polar modes, α is 2.11, and with a mean phonon of 54 meV the length √(ħ/2mω) is 6.8 Å. The polaron is bound by 117 meV, and its mass is 2.5. With the band's anisotropy, the coupling adds to the polaron's mass, to first order, as α = 3.00 would in a round band. By direction and band, the masses run from about 0.28 to 3.7 or more, so one mass stands for them only roughly. The band is no ellipsoid, and by a rough estimate its warping could change the polaron's mass by a tenth to a fifth.", "Each band within 0.12 eV of an edge is calculated out to 0.4 Å⁻¹ from it, and interpolated smoothly between the calculated directions. The conductivity mass is from the carriers' mean squared speed in those bands, by Boltzmann's weights. Their kT is set to two fifths of the phonons' energy, so that a parabolic band's current would be carried at that energy.", "For the coupling and the range of masses, a band is taken as a parabola in each direction, which understates α and the polaron's mass where it flattens further out. Where it doesn't reach the phonons' energy, the parabola is fitted where it comes nearest to that, and is rough. In the coupling, a split-off band counts by its Boltzmann factor at 300 K, or is left out if it's over 0.04 eV away and flat in some direction. A polaron's mass is the conductivity mass times the factor that Feynman's whole solution gives for the ellipsoid that best fits its band.", "The remaining notes are on the crystal's structure and ground state.", "The crystal lies 24 meV per atom above another structure of this formula, a measured one (COD 9008672) in space group Fm-3m."]}, "run_times": {"this_property": ["r²SCAN DFPT Γ-point phonons, permittivity and Born charges with their ground state (10 atoms, 49 k-points, further k-points of its own for the field's response): 36 s on 16 vCPUs (Intel Xeon).", "r²SCAN single point with band energies (10 atoms, 49 k-points, bands at 56 k-points): 21 s on 4 vCPUs (Intel Xeon).", "Together these used 11 vCPU-minutes."]}}